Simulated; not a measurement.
{"formula": "LaB2O4Cl", "space_group": "P-1", "property": "spin–orbit splittings at the band edges", "method": {"name": "r²SCAN with spin–orbit coupling", "program": "dft", "known_error": "In our tests on 11 semiconductors with no atom heavier than tellurium, r²SCAN's split-off energies were typically 5% under the measured ones (in Carrier and Wei, arXiv:cond-mat/0403409), while its gaps are usually too narrow, and its spin splittings have had only one test against measurement (Sakano et al., arXiv:1205.3005)."}, "notes": ["The bands, and so the gap, were made self-consistent with spin–orbit coupling, with no atom moved.", "The crystal has an inversion, which with time reversal keeps every level twofold, so no band's spins are split.", "Coordinates of k are in the reciprocal axes of the conventional cell.", "The remaining notes are on the crystal's structure and ground state.", "The gap in r²SCAN is typically 20 to 30% too narrow, by our tests."], "values": {"r²SCAN_gap_without_the_coupling_eV": 4.97, "r²SCAN_gap_with_the_coupling_eV": 4.92, "valence_top_at": "near k = (0.06, 0.04, 0.35)", "conduction_bottom_at": "near k = (0.22, 0.42, −0.19)", "valence_spin_splitting_meV": 0, "valence_spin_splitting_coefficient_α_eV_Å": 0, "conduction_spin_splitting_meV": 0, "conduction_spin_splitting_coefficient_α_eV_Å": 0}, "structure": {"cell": {"a": 4.238, "b": 6.629, "c": 8.203, "alpha": 82.04, "beta": 89.29, "gamma": 72.12}, "sites": [["La", "2i", 0.2137, 0.0321, 0.2219], ["B", "2i", 0.1662, 0.3502, 0.8539], ["B", "2i", 0.4368, 0.4378, 0.1919], ["O", "2i", 0.0992, 0.4649, 0.1756], ["O", "2i", 0.1617, 0.1547, 0.9201], ["O", "2i", 0.366, 0.7626, 0.7926], ["O", "2i", 0.4773, 0.3752, 0.8199], ["Cl", "2i", 0.1479, 0.2028, 0.543]], "relaxed_in": "r²SCAN", "starting_structure": "a measured one from the Crystallography Open Database"}, "ground_state": {"method": "r²SCAN", "program": "dft", "energy_above_hull_meV_per_atom": 0, "magnetic_order": "none"}, "notes_on_the_results": {"notes": ["Without the coupling, neither edge is a threefold level that lies clear of the other bands, so no split-off energy is given."]}, "run_times": {"this_property": ["r²SCAN+SOC single point with band energies (16 atoms, 48 k-points, with a search for the band edges over many further k-points): 24 s on 16 vCPUs (Intel Xeon)."]}}